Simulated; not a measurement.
{"formula": "Rh2NiSb", "space_group": "P4/mmm", "property": "magnetocrystalline anisotropy and orbital moments", "method": {"name": "r²SCAN with spin–orbit coupling, in the projected form, by second variation, summed by tetrahedra, without the spins' canting", "program": "dft", "known_error": "On 20 ferromagnetic metals in our tests, given their measured structures and orders, it had the measured easy direction for 16 and the anisotropy constant within a factor of two for 10, but another order can reverse its sign. r²SCAN has no unique form for spins that can tilt. On 60 random magnets with small cells, in the DFT code but with smearing, older PAW data and coarser k-meshes, the spin–orbit part in its multicollinear form, which we trust less, differed from the projected form's by a median of 21%, and had the other sign for 6."}, "notes": ["The anisotropy is for 0 K, and includes the dipolar energy. We haven't tested the orbital moments against measurements.", "The remaining notes are on the crystal's structure and ground state.", "r²SCAN can give a metal moments that are too large, or that the real one lacks, and can choose the wrong order."], "caution": "The crystal's structure or ground state is in some doubt; see the notes after the results.", "structure": {"cell": {"a": 3.938, "c": 3.724}, "sites": [["Rh", "2e", 0, 0.5, 0.5], ["Ni", "1a", 0, 0, 0], ["Sb", "1c", 0.5, 0.5, 0]], "relaxed_in": "r²SCAN", "starting_structure": "a calculated one from the Alexandria database"}, "values": {"anisotropy_constant_MJ_per_m3": -0.39, "anisotropy_energy_meV_per_magnetic_atom": -0.14, "easy_plane_at_right_angles_to": "c", "direction_is_clear_of_the_k_point_error": true, "spin_magnetisation_T": 0.18, "orbital_moments_μB": {"spins along c": {"Rh": 0.006, "Ni": 0.031, "Sb": 0.002}, "spins along a": {"Rh": 0.009, "Ni": 0.033, "Sb": 0.003}}}, "ground_state": {"method": "r²SCAN", "program": "dft", "energy_above_hull_meV_per_atom": 54, "magnetic_order": "ferromagnetic"}, "notes_on_the_results": {"notes": ["Spin–orbit coupling is added to the collinear state by second variation. In r²SCAN the spin moments within atomic spheres are Rh 0.21, Ni 0.63 μB.", "The spins lie in the plane at right angles to c. Along c they cost 0.139 meV per magnetic atom more, so K = −0.387 MJ/m³, to within about 0.026 from the k-points and how they are summed.", "In meV per magnetic atom, the energy along a less that along c is made of −0.149 from spin–orbit coupling in second variation with smearing, +0.008 from removing the smearing and +0.001 from the dipolar fields between the atoms (without a sample's shape). Half the change in each element's spin–orbit energy is Rh −0.294, Ni +0.121, Sb −0.040. That splits what two elements cause together equally between them, and would add up to the first part if second order were exact. Here the shares add up to −0.213, which is far from it, so they are at best a rough guide to which element causes the anisotropy.", "Orbital moments are means over a site's atoms, projected on orthogonalised (Löwdin) atomic orbitals, in second variation, and positive where parallel to the atom's spin.", "The anisotropy field 2|K|/M would be 5.3 T, but no field, magnetic hardness or energy product is given as a value where μ₀M is under 0.2 T.", "The dipolar part is summed over the spin density of the run without spin–orbit coupling. It leaves out each atom's field on itself, taking an atom to be all the points that lie nearest to it.", "In its projected form, r²SCAN sees the spin density only along the direction that is being tested, so a tilt of the spins away from that direction has no exchange field. Symmetry lets the spins cant when they lie along some of these directions. The projected form leaves out the energy of that canting, which can exceed the whole anisotropy, and reverse its sign.", "The finest k-mesh has 18,522 points. The directions' energies are summed on it by tetrahedra, which have no smearing but converge more slowly with the k-mesh. The density, the spin and orbital moments and the elements' shares have a Gaussian smearing of 0.1 eV. The PAW data and the cutoff, of 528 eV, are the defaults of the DFT code.", "The remaining notes are on the crystal's structure and ground state.", "Another structure of this formula, one from Alexandria in space group I4/mmm, lies 31 meV per atom below the crystal."]}, "run_times": {"this_property": ["r²SCAN single point (4 atoms, 686 k-points, spin-polarised): 11 s on 4 vCPUs (Intel Xeon).", "NumPy and SciPy, dipolar sum over the spin density: 1 s on 4 vCPUs (Intel Xeon).", "r²SCAN single point with force-theorem magnetic anisotropy, continued from the converged state, 2 runs (4 atoms, 686 k-points, spin-polarised): 74 s (5,488-point k-mesh for the non-self-consistent bands) and 2.3 min (18,522-point k-mesh for the non-self-consistent bands) on 4 vCPUs (Intel Xeon).", "Together these used 15 vCPU-minutes."]}}